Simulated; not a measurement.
{"film": "CoSi2", "face": "CoSi₂(111)", "precursor": "CoCl2", "co_reactants": ["SiH2Cl2"], "about": "A calculated cycle of thermal atomic layer deposition (ALD), in growth on one face of the film itself, so it says nothing of nucleation on another material. Its values are calculated, and use a measurement only where they say so. The precursor and the process may never have been tried, and volatility wasn't calculated. * marks an adsorbed species, (g) a gas and (s) a solid. Formulas show which atoms are joined, and no multiple bonds.", "caveat": "In rev-vdW-DF2's tests of this slab with Cl, CO and an adatom, a finer k-mesh than the energies' moved an energy of adsorption by up to 0.02 eV (1.6%), a wider cell (where the site was the same) by 0.01 eV (1.2%), and more held layers by 0.09 eV (7.5%), where the percentages are of those energies' mean size.", "series": ["Thermal ALD on CoSi₂(111) with SiH2Cl2, in which the metal's precursor changes", "Thermal ALD on CoSi₂(111) from CoCl2, in which the co-reactant changes", "Thermal ALD from CoCl2 and SiH2Cl2, in which the film or its face changes"], "conditions": "CoCl2 at 10 Pa for 2 s, then SiH2Cl2 at 100 Pa for 10 s, each followed by 5 s in vacuum. Single CoCl2 units are in equilibrium with larger molecules, which are taken to land as such units with no barrier.", "method": {"slab": "The slab was cut from the crystal at rev-vdW-DF2's lattice (a = 5.349 Å), and is 10.7 Å thick, with its lowest 50% of atoms held and Si outermost. In rev-vdW-DF2 it had the lowest surface energy of 18 endings of 9 low-index faces that aren't polar, each in its smallest cell, at chemical potentials midway between those of the film's equilibria with its two neighbouring solids.", "dft": "Plane-wave PAW DFT in our DFT code. Each adsorbed fragment and each step was calculated alone on a slab about 11 to 14 Å wide. Learned potentials proposed poses and paths, and rev-vdW-DF2 gave the structures and the adsorbates' harmonic vibrations. r²SCAN+rVV10, optB88-vdW and RPBE are single points on those. optB88-vdW is close kin to rev-vdW-DF2, so their agreement shows little. RPBE has no dispersion, and can leave a molecule unbound on those structures, which acts as a false barrier to its landing, so its kinetics means little for bulky precursors.", "network": "The steps were listed by rule: the loss of each ligand, the scissions of small fragments, chosen transfers of H and of ligands, and the ways to volatile products. A step outside that list may be faster. A metal complex or silane that any of our cycles doses is taken only in the pose in which it lands, even where a step makes it on the face. Some have a form that is lower by 0.2 to about 2 eV, so such a step can be far too slow.", "rates": "Harmonic transition-state theory, on the adsorbates' own modes less a saddle's lowest, with those under 50 cm⁻¹ raised to that, and ideal gases with their full entropy. There's no tunnelling, and equivalent paths count once. Diffusion and a molecule's landing in its adsorbed state are assumed to have no barrier. An atom joins or leaves a solid, with no barrier, as a bare adatom. On a flat face a lone one usually lies well above the solid, so the last ligand may leave more easily at a real step or island. A metal atom can also do so with one of the face's O, as at a kink, and in a further run with one halogen. Either can give etching, which may or may not be real. Where DFT's layers of a compound film's own elements, or of Al or Zn, gather into islands, atoms also pass straight between those and the solids, which can speed etching as well as growth, though a step's values are a lone adatom's. Other atoms first have to leave theirs.", "simulation": "Our own mean-field rate equations, with 15 sites a nm² and nothing fitted to measurements, ran from the clean face for up to 100 cycles. Residues can go on building up for thousands, so even a growth that isn't marked as still changing may later fall, or stop. By-products never return, one with a metal, Si or B but no C or H leaves no faster than its vapour pressure in that functional allows (where it isn't also a reactant, and the calculated solids and 100 Pa of O2 can make it up; RPBE's is often many powers of ten above the others', and can give false etching), and the face keeps its structure. In a cycle, residues stay on top and block the face, and a solid that their chemical potentials favour is only noted. The precursor was also run by itself, on the steps that all its cycles on this face share, and once more with its metal's carbides, nitrides, oxides and phosphides free to grow and one atomic layer of the film within reach. Any carbon of its own can also become graphite, with no barrier, in a third such run, and in no other. In those three its own O, and its N except on a nitride, are crowded as its other fragments are. No other solid has a surface of its own, so the model can miss the growth of an oxide that ends a real window. The cycles ended sooner only where they repeated exactly, or were very slow to integrate. Any others are marked as still changing if their deposit varied by over 5% plus 0.005 atoms a nm² in the last 30, unless they swing. A swing's mean can depend on the time steps. The metal and each calculated compound of the film's two elements can grow, with no barrier to nucleation or to mixing, though a bare metal atom reaches a compound only through its pure solid, and one atomic layer of the earlier film can react in each cycle, or in the whole of a reactant's run by itself. Many windows rest on that depth. Si or B that nothing takes up stays adsorbed, so its dose limits itself by assumption. Bare foreign adatoms that are under 1e-20 a site name no solid, unless the face also holds islands of them, or bare carbon chains.", "crowding": "A fragment's binding weakens as in DFT's layers of it, or of one with the same two or more atoms other than H, and steeply beyond the densest, which a small cell can make too sharp for a large ligand. Any other, and NH3, is raised by the layer's spreading pressure times its van der Waals footprint, and if it's volatile by at most its binding. Any attraction in DFT's layers is left out, unless single atoms gather into islands. A gas with a calculated vapour pressure counts as volatile above 1e-4 Pa, a sharp switch that can itself start or stop the growth. Only this cycle's own layers lend their curves, so another cycle on this face may crowd the same fragment differently. A molecule that may lie on top of the layer takes almost no room, so one that evaporates slowly can pile up past a layer. A metal complex's saddle is raised as its reactants are, and any other by the mean of its two sides. There are no hydrogen bonds between unlike species, so NH3 and H2O are hindered too much. In 5678 of our rev-vdW-DF2 calculations of a fragment or a saddle in a layer of another, made after this rule was chosen, the mean rise was 0.52 eV, and 0.80 eV by this rule, whose mean error was 0.50 eV (77% of the rises' mean size). 40% of those layers were of O, CO, Cl or F, and 75% on pure metals. A full layer can jam, since a step's products need their whole size in it, which can give a false lack of growth. Growth can be very sensitive to those sizes: making one residue 7% smaller cut one cycle's a hundredfold, and giving fragments that differ only in H their own sizes, in place of one, moved some onsets by over 200 K, in several functionals alike. The model also assumes that H crowds only H, that bare metal atoms crowd only each other, that a co-reactant's own O, N, halogen, Si, B, Al or Zn species crowd only each other (but for O beside a halide or oxide precursor), and that all the rest crowd each other. In DFT's layers those groups do crowd each other. The assumption stands in for a real layer's defects and for reactions on top of it, so the groups' amounts can add up to more than a real face holds. One further run has a single group."}, "checks_against_measurements": ["This model missed our pass mark against published processes (70% of each outcome right, and temperatures within 50 K, better than guessing their median and 75% in order). So did an earlier version, whose cases guided its changes. It ran at its own doses, on flat faces, and is fitted to no case, but wasn't built blind to any. Growth counted, self-limited or not, at any temperature that the paper tried, unless one foreign solid stayed favoured. The figures are rev-vdW-DF2's. Its new cases are too few for a pass. Of 6 processes that grew the metal, it grew it in 3, but all of those are just old cases with one more dose. In 6 that grew an oxide or a nitride, it grew no metal, but nothing else either. For 7 precursors, its temperatures of decomposition were a mean 219 K from the published ones (42% of the absolute temperature; +162 K with its sign), or 120 K (23%; +40 K) if their carbon can become graphite, against 85 K for guessing their median. Many of the published ones are only upper bounds, and one is disputed. On the old cases, which are no test of the changes, it grew the metal in 19 of the 24 that did (RPBE in 4, and rev-vdW-DF2 in 2 if every adsorbate crowds every other), and wrongly in 3 of the 11 that didn't. It was off by 78 K (16%; +58 K) in 18 lowest reported temperatures of growth, against 47 K for guessing, and by 267 K (50%; +255 K) in 8 of decomposition, or 126 K (24%; +37 K) with graphite, against 86 K. Temperatures outside 50 to 650 °C count as those ends, and without graphite 9 of the 15 precursors didn't decompose below 650 °C. Most of the processes that grew the metal burn the ligands of Ru, Rh or Ir, and none confirms the model's growth from a chloride, or of a silicide or an aluminide.", "Against the tabulated enthalpies of 26 whole reactions of 12 precursors (halides, carbonyls and RuO₄), for each molecule of precursor, the mean absolute error was 1.57 eV (47% of the mean size) in rev-vdW-DF2, 1.59 (47%) in r²SCAN+rVV10, 1.94 (57%) in optB88-vdW and 1.76 (52%) in RPBE. Every one was too far uphill in every method, so the methods' spread doesn't show this error. VASP repeated three of them in all but RPBE, and was a further 0.05 to 0.36 eV uphill (2% to 13% of the error). In rev-vdW-DF2, 93 differences between them of over 0.3 eV (5.1 on average) were 15% off, and 95% had the right sign. So rev-vdW-DF2 missed our pass mark (0.5 eV and 15%). For 3 that burn two precursors' ligands, the mean absolute error was 5.53 eV (8.9% of the mean size) in rev-vdW-DF2, 4.46 (7.1%) in r²SCAN+rVV10, 5.67 (9.1%) in optB88-vdW and 4.88 (7.8%) in RPBE. So rev-vdW-DF2 missed our pass mark (the same).", "Against 15 barriers of small molecules on Ru, Rh, Ir and NiAl, derived from measurements (three are those of functionals that match molecular beams, one of them RPBE), the mean absolute error was 0.41 eV (46% of the mean size) in rev-vdW-DF2, 0.50 (55%) in r²SCAN+rVV10, 0.35 (39%) in optB88-vdW and 0.16 (18%) in RPBE. On average rev-vdW-DF2 put the 7 from the gas 0.56 eV (77%) too low, the 5 splittings on the surface 0.29 eV (31%) too low and the 3 recombinations 0.28 eV (22%) too high. In rev-vdW-DF2, 29 differences between them of over 0.2 eV (0.87 on average) were 58% off, and 86% had the right sign. So rev-vdW-DF2 missed our pass mark (0.2 eV and 25%, with differences under 50% off and 85% right in sign). RPBE met it. Trends between faces are barely tested. No measured case had a halogen, a precursor or a large ligand, or was on Mo or a silicide.", "Against 9 binding energies of H, O and small molecules on Ru, Rh and Ir, derived from measurements, the mean absolute error was 0.33 eV (29% of the mean size) in rev-vdW-DF2, 0.49 (43%) in r²SCAN+rVV10, 0.33 (29%) in optB88-vdW and 0.29 (25%) in RPBE. In rev-vdW-DF2, all of them were too strong. RPBE's error is mostly that of NH₃ and two alkanes, which it binds too weakly or not at all. In rev-vdW-DF2, 7 differences between them of over 0.2 eV (0.61 on average) were 25% off, and 100% had the right sign. So rev-vdW-DF2 missed our pass mark (0.2 eV and 25%, with differences under 50% off and 85% right in sign). Trends between faces are barely tested. No measured case had a halogen, a precursor or a large ligand, or was on Mo or a compound."], "this_network": {"fragments": 23, "steps": {"with a saddle": 28, "with an estimated top": 1, "dropped, since a fragment of theirs falls apart by itself": 1}, "layers": 7}, "how_steps_are_given": "Each functional's list is the reaction energy and the barrier (electronic, in eV), and log10 of the rate constant per second at 200, 300 and 400 °C. All are for the bare face, and count from reactants that lie apart, so crowding changes them. A rate is the constant times each reactant's coverage, and a landing's is for one site at its dose's pressure. The bonds and the prefactor are rev-vdW-DF2's, and the prefactor goes with the electronic barrier at 300 °C. The lists of fastest steps rank only scissions, chosen transfers and desorption, and not additions or most other reverse steps, which may be faster.", "cycle": {"simulation": "rev-vdW-DF2's at 275 °C", "outcome": "self-limited growth, off the film's composition; a dose converts or removes nearly all of the main solid within reach, so the amounts may depend on that assumed depth", "its last cycle's balance for each Co atom, to two figures, without traces but with side reactions, which an endless supply of gas can make huge": "0.49 [CoCl2]2(g) + 0.72 SiH2Cl2(g) → 0.26 Co2Si(s) + 0.49 Co(s) + 0.46 SiCl4(g) + 0.074 Cl2(g) + 1.4 HCl(g)", "route": "One closed route along that cycle's net flows, for one unit of Co2Si. Others run beside it, so its net reaction needn't be the balance.", "net": {"reaction": "[CoCl2]2(g) + 2 SiH2Cl2(g) → Co2Si(s) + SiCl4(g) + 4 HCl(g)", "electronic energy, and free energy at 200, 300 and 400 °C with each gas at 1 bar, in eV": {"rev-vdW-DF2": [-2.96, -3.68, -3.81, -3.95], "r²SCAN+rVV10": [-1.62, -2.34, -2.48, -2.62], "optB88-vdW": [-2.35, -3.07, -3.2, -3.34], "RPBE": [-1.9, -2.62, -2.76, -2.9]}, "agreement": "The functionals agree on the sign at 300 °C, where they differ by up to 1.33 eV, or 43% of its mean size.", "by_other_methods": {"about": "Enthalpy at 298 K, partly from measurement. The gases and the solid's free atoms are in each method, in Gaussians, with rev-vdW-DF2's vibrations. The atoms condense by their elements' measured enthalpies of sublimation (CRC Handbook, 2000), and a compound forms from its elements in rev-vdW-DF2. It has no spin–orbit coupling, whose lowering of a heavy atom would put deposition further downhill. No rate or simulation uses it. Against the tabulated enthalpies of 12 reductions of gaseous halides and oxides by H₂, the mean absolute error was 0.46 eV (20% of the mean size) in ωB97M-V, 0.55 (23%) in ωB97M(2) and 0.35 (15%) in CCSD(T). So ωB97M-V missed our pass mark (0.5 eV and 15%). On the 26 reactions by which the slabs' methods were checked, the mean absolute error was 0.72 eV (21% of the mean size) in ωB97M-V, 0.85 (25%) in ωB97M(2) and 0.32 (9.4%) in CCSD(T). On the 3 that burn ligands, the mean absolute error was 1.68 eV (2.7% of the mean size) in ωB97M-V, 1.68 (2.7%) in ωB97M(2) and 0.32 (2.1%) in CCSD(T) (on the 1 that gave a value). No scored case had Rh or Ir. The double hybrid ωB97M(2) can break down on Ni and Co complexes: it gives 4.0 eV for Ni(CO)4 → Ni + 4 CO, over twice CCSD(T)'s 1.9. No scored case had Co.", "enthalpy_at_25_°C_eV": {"ωB97M-V": -2.05, "ωB97M(2)": -1.85}}}, "doses": [{"dose": "CoCl2", "sum": "[CoCl2]2(g) + SiCl3* → 2 Co(s) + SiCl4(g) + 3 Cl*", "steps": [{"step": "[CoCl2]2(g) → 2 CoCl2*", "rev-vdW-DF2": [-5.55, 0.0, 3.7, 3.6, 3.3], "r²SCAN+rVV10": [-4.56, 0.0, 3.7, 3.5, 2.7], "optB88-vdW": [-5.26, 0.0, 3.7, 3.6, 3.1], "RPBE": [-3.68, 0.0, 3.1, 1.4, 0.1]}, {"step": "CoCl2* → CoCl* + Cl*", "times": "2", "rev-vdW-DF2": [-0.06, 0.24, 10.2, 10.6, 10.9], "r²SCAN+rVV10": [-0.07, 0.3, 9.5, 10.1, 10.4], "optB88-vdW": [-0.04, 0.26, 10.0, 10.5, 10.8], "RPBE": [-0.05, 0.31, 9.4, 10.0, 10.4], "bonds_at_the_saddle": "Co–Cl 2.66 Å", "log10_prefactor": 12.7}, {"step": "CoCl* → Co* + Cl*", "times": "2", "rev-vdW-DF2": [-0.01, 8.1, 8.9, 9.5], "r²SCAN+rVV10": [-0.33, 0.17, 10.9, 11.2, 11.4], "optB88-vdW": [0.01, 0.46, 7.8, 8.6, 9.3], "RPBE": [0.02, 0.52, 7.2, 8.2, 8.8], "bonds_at_the_saddle": "Co–Cl 2.71 Å", "log10_prefactor": 12.7}, {"step": "SiCl3* + Cl* → SiCl4*", "rev-vdW-DF2": [0.87, 1.93, -7.7, -4.1, -1.6], "r²SCAN+rVV10": [1.03, 2.09, -9.5, -5.6, -2.8], "optB88-vdW": [0.73, 1.87, -7.1, -3.6, -1.2], "RPBE": [0.33, 1.73, -5.6, -2.4, -0.1], "bonds_at_the_saddle": "Si–Cl 2.25 Å", "log10_prefactor": 12.9}, {"step": "SiCl4* → SiCl4(g)", "rev-vdW-DF2": [0.4, 0.4, 12.0, 12.6, 12.9], "r²SCAN+rVV10": [0.42, 0.42, 11.8, 12.4, 12.8], "optB88-vdW": [0.51, 0.51, 10.9, 11.6, 12.1], "RPBE": [-0.22, 0.0, 13.0, 13.1, 13.1], "log10_prefactor": 16.1}, {"step": "Co* → Co(s)", "times": "2", "reaction_energy_eV": {"rev-vdW-DF2": 0.24, "r²SCAN+rVV10": 0.29, "optB88-vdW": 0.21, "RPBE": 0.38}}]}, {"dose": "SiH2Cl2", "sum": "2 Co(s) + 2 SiH2Cl2(g) + 3 Cl* → Co2Si(s) + SiCl3* + 4 HCl(g)", "steps": [{"step": "SiH2Cl2(g) → SiH2Cl2*", "times": "2", "rev-vdW-DF2": [-0.35, 0.0, 4.9, 4.9, 4.7], "r²SCAN+rVV10": [-0.36, 0.0, 4.9, 4.9, 4.8], "optB88-vdW": [0.0, 4.9, 4.9, 4.8], "RPBE": [0.18, 0.18, -0.3, 0.2, 0.7]}, {"step": "SiH2Cl2* → SiHCl2* + H*", "times": "2", "rev-vdW-DF2": [-1.04, 0.35, 8.9, 9.4, 9.9], "r²SCAN+rVV10": [-1.28, 0.26, 9.8, 10.2, 10.5], "optB88-vdW": [-0.88, 0.4, 8.2, 8.9, 9.4], "RPBE": [-0.76, 0.36, 8.7, 9.3, 9.7], "bonds_at_the_saddle": "Si–H 1.52 Å", "log10_prefactor": 12.5}, {"step": "SiHCl2* → SiCl2* + H*", "times": "2", "rev-vdW-DF2": [-0.17, 0.35, 9.0, 9.6, 10.1], "r²SCAN+rVV10": [-0.36, 0.23, 10.3, 10.7, 10.9], "optB88-vdW": [-0.09, 0.4, 8.5, 9.2, 9.7], "RPBE": [-0.21, 0.33, 9.2, 9.8, 10.2], "bonds_at_the_saddle": "Si–H 2.43 Å", "log10_prefactor": 12.7}, {"step": "SiCl2* → SiCl* + Cl*", "rev-vdW-DF2": [0.04, 0.71, 5.3, 6.7, 7.6], "r²SCAN+rVV10": [-0.22, 0.8, 4.4, 5.9, 6.9], "optB88-vdW": [0.2, 0.73, 5.2, 6.5, 7.5], "RPBE": [-0.05, 0.77, 4.8, 6.2, 7.2], "bonds_at_the_saddle": "Si–Cl 2.74 Å", "log10_prefactor": 12.9}, {"step": "SiCl* → Cl* + Si*", "rev-vdW-DF2": [0.26, 0.64, 6.3, 7.5, 8.3], "r²SCAN+rVV10": [0.38, 0.96, 2.9, 4.7, 6.0], "optB88-vdW": [0.25, 0.52, 7.6, 8.6, 9.2], "RPBE": [0.49, 0.93, 3.3, 5.0, 6.2], "bonds_at_the_saddle": "Si–Cl 3.12 Å", "log10_prefactor": 13.2}, {"step": "SiCl2* + Cl* → SiCl3*", "rev-vdW-DF2": [-0.09, 0.27, 9.7, 10.2, 10.6], "r²SCAN+rVV10": [0.09, 0.4, 8.4, 9.1, 9.7], "optB88-vdW": [-0.15, 0.24, 10.1, 10.5, 10.8], "RPBE": [-0.08, 0.29, 9.5, 10.0, 10.4], "bonds_at_the_saddle": "Cl–Si 2.86 Å", "log10_prefactor": 12.6}, {"step": "2 Co(s) + Si* → Co2Si(s)", "reaction_energy_eV": {"rev-vdW-DF2": -1.27, "r²SCAN+rVV10": -0.93, "optB88-vdW": -1.23, "RPBE": -1.04}}, {"step": "Cl* + H* → HCl*", "times": "4", "rev-vdW-DF2": [1.07, 1.29, 0.7, 3.0, 4.7], "r²SCAN+rVV10": [1.38, 1.6, -2.5, 0.3, 2.4], "optB88-vdW": [1.01, 1.28, 0.9, 3.1, 4.8], "RPBE": [0.81, 1.18, 1.9, 4.0, 5.5], "bonds_at_the_saddle": "Cl–H 1.49 Å", "log10_prefactor": 14.4}, {"step": "HCl* → HCl(g)", "times": "4", "rev-vdW-DF2": [0.22, 0.22, 12.0, 12.2, 12.4], "r²SCAN+rVV10": [0.22, 0.22, 12.0, 12.3, 12.4], "optB88-vdW": [0.25, 0.25, 11.6, 12.0, 12.2], "RPBE": [0.0, 0.0, 13.0, 13.1, 13.1], "log10_prefactor": 14.2}]}]}, "competing_reactions": {"fastest_steps_of_each_reactant_and_ligand": {"CoCl2*": [{"step": "CoCl2* → CoCl* + Cl*", "values": "as above"}, {"step": "CoCl2* + Si* → CoCl* + SiCl*", "rev-vdW-DF2": [-0.31, 0.51, 7.4, 8.4, 9.0], "r²SCAN+rVV10": [-0.45, 0.58, 6.6, 7.7, 8.5], "optB88-vdW": [-0.29, 0.41, 8.5, 9.2, 9.8], "RPBE": [-0.54, 0.56, 6.9, 7.9, 8.7], "bonds_at_the_saddle": "Co–Cl 3.50 Å, Cl–Si 2.96 Å", "log10_prefactor": 12.8}, {"step": "CoCl2* + SiH3* → CoCl* + SiH3Cl*", "note": "Its top isn't a converged saddle, but is held where a learned potential's was. In DFT further bonds parted beyond its top.", "rev-vdW-DF2": [0.72, 0.72, 6.3, 7.3, 8.0], "r²SCAN+rVV10": [0.96, 0.96, 3.7, 5.7, 7.0], "optB88-vdW": [0.57, 0.57, 6.0, 7.0, 7.7], "RPBE": [0.41, 0.56, 5.9, 6.9, 7.7], "log10_prefactor": 13.7}, {"step": "CoCl2* → CoCl2(g)", "rev-vdW-DF2": [3.55, 3.55, -19.6, -13.1, -8.6], "r²SCAN+rVV10": [2.99, 2.99, -13.6, -8.2, -4.4], "optB88-vdW": [3.37, 3.37, -17.6, -11.5, -7.3], "RPBE": [2.37, 2.37, -6.9, -2.7, 0.2], "log10_prefactor": 18.1}], "SiH2Cl2*": [{"step": "SiH2Cl2* → SiH2Cl2(g)", "rev-vdW-DF2": [0.35, 0.35, 12.5, 13.0, 13.1], "r²SCAN+rVV10": [0.36, 0.36, 12.4, 12.9, 13.1], "optB88-vdW": [11.6, 12.2, 12.6], "RPBE": [-0.18, 0.0, 13.0, 13.1, 13.1], "log10_prefactor": 16.1}, {"step": "SiH2Cl2* → SiHCl2* + H*", "values": "as above"}, {"step": "SiH2Cl2* → SiH2Cl* + Cl*", "rev-vdW-DF2": [-0.74, 0.79, 3.9, 5.3, 6.3], "r²SCAN+rVV10": [-0.97, 0.86, 3.2, 4.7, 5.8], "optB88-vdW": [-0.59, 0.88, 3.0, 4.5, 5.6], "RPBE": [-0.4, 1.01, 1.5, 3.3, 4.6], "bonds_at_the_saddle": "Si–Cl 2.27 Å", "log10_prefactor": 12.2}]}, "the_precursor_alone": {"about": "One dose and purge of the precursor on the clean face at 400 °C, in rev-vdW-DF2's simulation.", "gases_given_off_less_taken_up_per_nm2": {"Cl2(g)": 14, "[CoCl2]2(g)": -13, "CoCl2(g)": -12, "SiCl4(g)": 9.1, "SiCl2(g)": 0.84}, "left_on_each_nm2": {"Cl*": 7.9, "Co*": 3.6, "CoCl*": 0.064, "CoCl2*": 0.058}, "doubt": "For its gases to leave at 400 °C, the model's crowding has to weaken their binding: Cl2's by at least 1.3 eV. On a real face they may stay, or react in another way.", "one_of_its_routes": "[CoCl2]2(g) → 2 Co(s) + 2 Cl2(g)", "steps": [{"step": "[CoCl2]2(g) → 2 CoCl2*", "values": "as above"}, {"step": "CoCl2* → CoCl* + Cl*", "times": "2", "values": "as above"}, {"step": "CoCl* → Co* + Cl*", "times": "2", "values": "as above"}, {"step": "2 Cl* → Cl2(g)", "times": "2", "note": "No minimum was found for Cl2*, whose pieces stand for it.", "rev-vdW-DF2": [3.61, 3.61, -22.1, -15.6, -11.0], "r²SCAN+rVV10": [4.12, 4.12, -27.6, -20.1, -14.8], "optB88-vdW": [3.59, 3.59, -21.9, -15.4, -10.8], "RPBE": [2.9, 2.9, -14.6, -9.3, -5.7], "log10_prefactor": 16.2}, {"step": "Co* → Co(s)", "times": "2", "values": "as above"}]}, "by_thermodynamics": {"about": "Each reactant's most favourable overall reaction by itself or with the film, whatever its rate, among the calculated solids and this network's gases, by rev-vdW-DF2's free energy at 300 °C.", "CoCl2": {"reaction": "3 CoSi2(s) + [CoCl2]2(g) → 5 CoSi(s) + SiCl4(g)", "electronic energy, and free energy at 200, 300 and 400 °C with each gas at 1 bar, in eV": {"rev-vdW-DF2": [-6.18, -5.7, -5.6, -5.5], "r²SCAN+rVV10": [-4.84, -4.35, -4.26, -4.16], "optB88-vdW": [-5.68, -5.19, -5.1, -5.0], "RPBE": [-5.32, -4.83, -4.74, -4.64]}, "agreement": "The functionals agree on the sign at 300 °C, where they differ by up to 1.34 eV, or 27% of its mean size."}, "SiH2Cl2": {"reaction": "SiH2Cl2(g) → 1/2 Si(s) + 1/2 SiCl4(g) + H2(g)", "electronic energy, and free energy at 200, 300 and 400 °C with each gas at 1 bar, in eV": {"rev-vdW-DF2": [-0.11, -0.29, -0.31, -0.35], "r²SCAN+rVV10": [-0.09, -0.27, -0.3, -0.33], "optB88-vdW": [-0.08, -0.26, -0.29, -0.32], "RPBE": [0.05, -0.13, -0.16, -0.19]}, "agreement": "The functionals agree on the sign at 300 °C, where they differ by up to 0.15 eV, or 57% of its mean size."}}, "decomposition_in_the_gas": {"method": "Single points in Gaussian bases in our DFT code, on PBE0-D3(BJ) structures, for the single steps that a search with the learned potential OrbMol-v2 found likeliest. Saddles have transition-state theory's rates, and bonds that break without one a ceiling, from rejoining at every collision. The rates are for 10 Pa of the vapour in 100 Pa of N2, and are forward ones alone, so less is lost where the products rejoin. Surfaces, chains and routes of several steps aren't counted, and can be far faster. Against 5 measured rates of silanes' and aluminium alkyls' eliminations at high pressure, the rates were off by a mean factor of 18.1 in ωB97M-V, 19.8 in PBE0-D3(BJ) and 86.0 in r²SCAN-D4. As free-energy barriers, in ωB97M-V, 8 differences between them of over 0.2 eV (0.68 on average) were 29% off, and 100% had the right sign. So ωB97M-V missed our pass mark (tenfold, with differences under 50% off and 85% right in sign). No transition metal's rate was checked, nor the slowing at low pressure. These rates aren't in the simulation.", "CoCl2": {"fastest_at_400_°C": "CoCl2 → CoCl + Cl", "doubts": ["The splitting of Co2Cl4 isn't counted as decomposition. In ωB97M-V, under 0.1% of the formula units in 10 Pa are single CoCl2 at 100 °C, and 99.2% at 400 °C. The total lacks their reactions with each other, and the oligomers' own channels."], "log10 of a ceiling on the calculated channels' forward rate per second at 200, 300 and 400 °C": {"ωB97M-V": [-34.8, -26.1, -20.5], "PBE0-D3(BJ)": [-35.9, -26.8, -21.1], "r²SCAN-D4": [-36.8, -27.6, -21.7], "ωB97M(2)": [-34.3, -25.6, -20.1], "CCSD(T)": [-36.7, -27.6, -21.9]}}, "SiH2Cl2": {"fastest_at_400_°C": "SiH2Cl2 → SiHCl + HCl", "log10 of the calculated channels' forward rate per second at 200, 300 and 400 °C": {"ωB97M-V": [-18.9, -13.3, -9.4], "PBE0-D3(BJ)": [-17.4, -12.1, -8.4], "r²SCAN-D4": [-18.2, -12.7, -8.9], "ωB97M(2)": [-19.7, -14.0, -10.0], "CCSD(T)": [-19.3, -13.6, -9.7]}}}}, "simulated_growth": {"about": "Simulated every 25 °C. Growth is the metal's atoms a nm² in the last cycle, and counts from 0.15. It's unlimited, as in chemical vapour deposition, if it's over 30 or if a dose of the precursor by itself still deposits over a quarter as much after 200 to 1,900 s of it, on the shared steps, which lack any traps or routes that this cycle's add. That deposit may then still be changing, by tenfold or more. What one reactant deposits otherwise is named at about that share, and etching is a net loss of the metal. Such rates assume an endless supply of gas. Self-limited growth needn't be saturated, since the cycle may clear the residues that stop a reactant by itself. A window is where growth is self-limited, the metal's share of the deposit is within 9 at.% of the film's, the precursor doesn't go on depositing with its residues, and no foreign solid is named. One is named only if it's favoured at the end of every dose (in unlimited growth, of the precursor's), among the elements and the incomplete set of compounds, nearly all binary, that were calculated. The face also has to hold over one atom a nm² of each of its foreign elements, even if only in whole ligands, so a solid may be favoured within a window too. Of several, the one that gains most for each of its atoms is named, though another may be more stable. All four functionals put every checked deposition from a halide, a carbonyl or RuO4 too far uphill, by about half of its enthalpy's mean size, so a lack of growth, or etching, may be false even where they agree.", "doubt": "For this halide the functionals may err downhill. rev-vdW-DF2's enthalpy of 1/2 [CoCl2]2(g) → Co(s) + Cl2(g) at 25 °C is 0.99 eV, 40% under ωB97M-V's 1.66 (which uses the metal's measured sublimation), and optB88-vdW's is near it. So their growth, above all by the precursor alone, may be false or begin too cold. Any metal from the precursor by itself grows at this compound face's rates, though it would soon cover the face, so such growth may be false. In rev-vdW-DF2 CoCl2's dose is over 10,000 times its vapour pressure at 50 to 225 °C, so it would probably just condense there. The model doesn't let it, so any growth there may be false. In rev-vdW-DF2 at 275 to 400 °C a dose converts or removes nearly all of the main solid in the one layer within reach, so with a deeper reach it might go on. Near or below the simulated amounts of Cl*, DFT's layers rebuild the face or react, so their saturation is unsure, and a real face may go on reacting.", "rev-vdW-DF2": {"outcomes": {"50 to 75 °C": "no growth of CoSi2, with solid CoCl2 favoured", "100 to 200 °C": "no growth of CoSi2", "225 to 250 °C": "self-limited growth, off the film's composition", "350 °C": "unlimited growth, off the film's composition; a dose converts or removes nearly all of the main solid within reach, so the amounts may depend on that assumed depth", "375 to 650 °C": "unlimited growth; a dose converts or removes nearly all of the main solid within reach, so the amounts may depend on that assumed depth"}, "°C": [100, 150, 200, 250, 300, 350, 400], "Co in a cycle": [0.0079, 0, 0.081, 2.0, 13, 41, 56], "Si in a cycle": [0, 0, 0.0081, 0.42, 44, 98], "Co from the precursor alone": [0, 0, 0.02, 0.19, 1.2, 5.0, 14], "at_200_°C_where_the_cycles_give_no_growth": {"left_on_each_nm2": {"Cl*": 8.1, "Co*": 3.4, "SiCl3*": 3.3}, "most_limiting_step": "None was confirmed. Making SiCl* → Cl* + Si* ten times faster both ways raises the growth a few cycles later from 0.08 to 0.29, the most of 7 tried that pile up no residue, but that gain fades. Over the last 20 of 200 more cycles the mean growth is 0.11 with that haste, and 0.079 without. No other step was followed so long."}}, "r²SCAN+rVV10": {"outcomes": {"50 to 200 °C": "no growth of CoSi2, with solid CoCl2 favoured", "225 to 275 °C": "self-limited growth, off the film's composition, with solid CoCl2 favoured", "300 to 500 °C": "self-limited growth, off the film's composition; a dose converts or removes nearly all of the main solid within reach, so the amounts may depend on that assumed depth", "525 to 650 °C": "self-limited growth; a dose converts or removes nearly all of the main solid within reach, so the amounts may depend on that assumed depth"}, "°C": [100, 150, 200, 250, 300, 350, 400], "Co in a cycle": [0, 0, 0.084, 0.94, 4.3, 5.6, 6.8], "Si in a cycle": [0, 0, 0.0064, 0.052, 1.7, 5.6, 6.9], "Co from the precursor alone": [0, 0, 0, 0, 0, 0.0083, 0], "at_200_°C_where_the_cycles_give_no_growth": {"left_on_each_nm2": {"Cl*": 8.1, "SiCl3*": 3.3, "Co*": 2.4, "H*": 0.12}, "most_limiting_step": "SiCl* → Cl* + Si*, in the dose and purge of SiH2Cl2. Its barrier on the bare face is 0.96 eV. Made ten times faster both ways, it raises the growth a few cycles later from 0.084 to 0.34, the most of 9 tried that pile up no residue. Over the last 20 of 200 more cycles the mean growth is 0.14 with that haste, and 0.081 without."}}, "optB88-vdW": {"outcomes": {"50 to 75 °C": "no growth of CoSi2, with solid CoCl2 favoured", "100 °C": "no growth of CoSi2", "125 °C": "no growth of CoSi2, with solid CoCl2 favoured", "150 to 200 °C": "no growth of CoSi2", "225 to 275 °C": "self-limited growth, off the film's composition", "300 to 350 °C": "self-limited growth, off the film's composition; a dose converts or removes nearly all of the main solid within reach, so the amounts may depend on that assumed depth", "375 to 650 °C": "unlimited growth; a dose converts or removes nearly all of the main solid within reach, so the amounts may depend on that assumed depth"}, "°C": [100, 150, 200, 250, 300, 350, 400], "Co in a cycle": [0.0076, 0, 0.062, 1.5, 9.2, 26, 38], "Si in a cycle": [-0.0054, 0, 0.012, 0.11, 76], "Co from the precursor alone": [0, 0, 0.0092, 0.015, 0.073, 0.36, 1.1], "at_200_°C_where_the_cycles_give_no_growth": {"left_on_each_nm2": {"Cl*": 8.1, "SiCl3*": 3.3, "Co*": 3.0}, "most_limiting_step": "None was confirmed. Making SiCl* → Cl* + Si* ten times faster both ways raises the growth a few cycles later from 0.062 to 0.27, the most of 7 tried that pile up no residue, but that gain fades. Over the last 20 of 200 more cycles the mean growth is 0.07 with that haste, and 0.06 without. No other step was followed so long."}}, "RPBE": {"outcomes": {"50 to 350 °C": "no growth of CoSi2", "375 to 575 °C": "self-limited growth, off the film's composition", "600 to 650 °C": "self-limited growth, off the film's composition; a dose converts or removes nearly all of the main solid within reach, so the amounts may depend on that assumed depth"}, "°C": [100, 150, 200, 250, 300, 350, 400], "Co in a cycle": [0, 0, 0, 0.013, 0.042, 0.12, 0.27], "Si in a cycle": [0, -0.016, 0, 0, 0, 0, 0], "Co from the precursor alone": [0, -0.041, 0.011, 0, 0, 0, 0], "still_changing_in_the_last_cycle": "150 to 175 °C", "earlier_cycles_that_did_grow_where_the_last_doesn't,_if_ten_or_more": {"200 °C": 15}, "at_350_°C_where_the_cycles_give_no_growth": {"left_on_each_nm2": {"CoCl*": 4.2, "Cl*": 0.22}, "most_limiting_step": "SiH2Cl2* → SiHCl2* + H*, in the dose and purge of SiH2Cl2. Its barrier on the bare face is 0.36 eV. Made ten times faster both ways, it raises the growth a few cycles later from 0.12 to 1.1, the most of 10 tried that pile up no residue. Over the last 20 of 200 more cycles the mean growth is 1.1 with that haste, and 0.12 without."}}, "rev-vdW-DF2, if every adsorbate crowds every other": {"50 to 100 °C": "no growth of CoSi2, with solid CoCl2 favoured", "125 to 225 °C": "no growth of CoSi2", "250 to 275 °C": "unlimited growth, off the film's composition, with solid CoCl2 favoured", "300 to 650 °C": "unlimited growth, off the film's composition"}, "rev-vdW-DF2, if a metal atom can join or leave the film with one halogen, as at a kink": {"50 to 75 °C": "no growth of CoSi2, with solid CoCl2 favoured", "100 to 200 °C": "no growth of CoSi2", "225 to 250 °C": "self-limited growth, off the film's composition", "275 to 325 °C": "self-limited growth, off the film's composition; a dose converts or removes nearly all of the main solid within reach, so the amounts may depend on that assumed depth", "350 °C": "unlimited growth, off the film's composition; a dose converts or removes nearly all of the main solid within reach, so the amounts may depend on that assumed depth", "375 to 650 °C": "unlimited growth; a dose converts or removes nearly all of the main solid within reach, so the amounts may depend on that assumed depth"}}, "one_simulated_cycle": {"about": "Cycle 79 of rev-vdW-DF2's simulation at 275 °C, on each nm². Only the largest amounts are given.", "doses": [{"dose": "CoCl2", "gases_given_off_less_taken_up": {"[CoCl2]2(g)": -3.3, "SiCl4(g)": 3.1, "Cl2(g)": 0.49, "CoCl2(g)": -0.084}, "left_after_its_purge": {"Cl*": 8.1, "Co*": 3.5, "SiCl3*": 3.3}, "change_in_solids": {"Co(s)": 13, "Co2Si(s)": -3.0}}, {"dose": "SiH2Cl2", "gases_given_off_less_taken_up": {"HCl(g)": 9.5, "SiH2Cl2(g)": -4.8, "H2(g)": 0.031, "SiCl2(g)": 0.013, "SiCl4(g)": 0.0063}, "left_after_its_purge": {"Cl*": 8.0, "Co*": 3.5, "SiCl3*": 3.3}, "change_in_solids": {"Co(s)": -9.5, "Co2Si(s)": 4.7}}]}, "simulated_window_up_to_400_°C": {"rev-vdW-DF2": "none", "r²SCAN+rVV10": "none", "optB88-vdW": "none", "RPBE": "none", "agreement": "No functional has one.", "rev-vdW-DF2, if every adsorbate crowds every other": "none", "rev-vdW-DF2, if a metal atom can join or leave the film with one halogen, as at a kink": "none", "self-limited growth, without the window's other conditions": {"rev-vdW-DF2": "225 to 325 °C", "r²SCAN+rVV10": "225 to 400 °C", "optB88-vdW": "225 to 350 °C", "RPBE": "375 to 400 °C"}}}